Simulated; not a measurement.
{"formula": "Ni2V2O7", "space_group": "C2/m", "property": "effective masses", "method": {"name": "r²SCAN+U without spin–orbit coupling or phonons, as the bare bands' conductivity masses, averaged over each edge's carriers at 300 K", "program": "The DFT code and BoltzTraP2 26.3.1"}, "notes": ["A carrier's mass is the harmonic mean over directions.", "The distance to the next band is the least at one k-point, among the states within 0.1 eV of the edge.", "The moments are held in their order, which a real crystal may have lost at 300 K. Another order, even of nearly the same energy, can halve or double a heavy mass.", "These masses can depend strongly on the U, and with the same U two codes differed by a quarter in one of our tests. Real carriers in such a crystal may hop as small polarons, which are left out.", "The remaining notes are on the crystal's structure and ground state.", "In our tests on oxides of divalent Mn or Ni, the gap in r²SCAN with a U was mostly too narrow, by up to 1.8 eV.", "r²SCAN+U can choose the wrong magnetic order, or give one to a crystal that really has none."], "caution": "Some of these results are doubtful; see the notes after them.", "structure": {"cell": {"a": 6.245, "b": 8.577, "c": 4.94, "beta": 101.1}, "sites": [["Ni", "4g", 0, 0.317, 0], ["V", "4i", 0.249, 0, 0.3936], ["O", "2c", 0, 0, 0.5], ["O", "4i", 0.4181, 0, 0.7247], ["O", "8j", 0.2311, 0.1675, 0.2061]], "relaxed_in": "r²SCAN+U (U = 2.4 eV on Ni and 1 eV on V)", "starting_structure": "a calculated one from the Open Quantum Materials Database"}, "values": {"electron_mass_mₑ": 3.4, "electron_masses_by_direction_mₑ": {"at 28° from c": 1.8, "at 28° from the normal to the bc plane": 4.9, "along b": 8.3}, "electron_density_of_states_mass_mₑ": 5.5, "effective_density_of_conduction_states_at_300_K_per_cm3": 3.3e+20, "distance_to_the_next_conduction_band_of_its_spin_eV": 0.02, "hole_mass_mₑ": 7.9, "hole_masses_by_direction_mₑ": {"along b": 6.6, "at 9° from c": 6.9, "at 9° from the normal to the bc plane": 12}, "hole_density_of_states_mass_mₑ": 10, "effective_density_of_valence_states_at_300_K_per_cm3": 8e+20, "distance_to_the_next_valence_band_of_its_spin_eV": 0.03}, "ground_state": {"method": "r²SCAN+U", "program": "dft", "energy_above_hull_meV_per_atom": 51, "magnetic_order": "antiferromagnetic"}, "notes_on_the_results": {"notes": ["The magnetic cell is twice as large as the crystal's primitive cell. That folds the bands, so the next band can be the same one, brought from another wavevector.", "The remaining notes are on the crystal's structure and ground state.", "The crystal lies 51 meV per atom above another structure of this formula, a measured one (COD 9007601) in space group P2_1/c."], "on_the_method": {"known_error": "We have no test on magnets or on bands as narrow as its electrons' and holes', whose masses depend strongly on the functional and the U, and whose real carriers often hop as small polarons."}}, "run_times": {"this_property": ["r²SCAN+U single point with band energies, 6 runs (22 atoms, 144 k-points, spin-polarised): from 14 s (bands at 2 k-points) to 62 s (bands at 320 k-points) on 16 vCPUs (AMD EPYC), summing to 4.3 min.", "BoltzTraP2, band interpolation and Boltzmann transport (22 atoms, 18 bands, 596 irreducible k-points): 17 s on 4 vCPUs (AMD EPYC).", "Together these used 69 vCPU-minutes."]}}